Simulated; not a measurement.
{"formula": "Ru2Ga", "space_group": "I4/mmm", "property": "orbital make-up of the electronic states", "method": {"name": "r²SCAN, with Löwdin's projections of the states", "program": "our DFT code", "known_error": "In our tests on 61 crystals, our DFT code and VASP agreed within 0.05 eV on a centre and 1 point on a share nine times in ten, but another choice of orbitals often changes a share by 10 to 60% of itself, and typically moves a centre by 0.1 eV, or by 0.3 for an early metal's d and 0.7 for a metal's p."}, "notes": ["Our DFT code projects the states on free atoms' orbitals, made orthogonal by Löwdin's method, and our own script averages over energy, so counts and shares are approximate.", "A shell's centre is the mean energy of the middle 80% of its filled states, over all its element's atoms, and its marks are the means around their 10% and 90% points. Its count includes its share of the bonds, so a formally empty shell has one too.", "Energies are from the Fermi level, and states are counted down to −12 eV, or −17 for Ga 4s and Ga 4p. A shell may have gaps between its marks, so its centre is a mean and needn't be a level. Weight in a distant band can pull a mark far out, and the centre too.", "Densities of states are of both spins, and are converged to about 5%, except beside narrow peaks and in dips. Those at the Fermi level are averaged over about 0.1 eV, so beside a steep edge they take in its tail.", "The rest of the states lies in shells that aren't named, such as most elements' outer s, or in no orbital, as between the atoms. Most metals' empty p shells aren't projected on, so their neighbours' counts and shares take in part of that weight."], "values": {"filled_shells": {"Ru 4d": {"electrons_per_atom": 7.2, "centre_eV": -3.16, "lower_mark_eV": -5.6, "upper_mark_eV": -0.9}, "Ga 4s": {"electrons_per_atom": 1.0, "centre_eV": -7.58, "lower_mark_eV": -10.4, "upper_mark_eV": -2.9}, "Ga 4p": {"electrons_per_atom": 2.2, "centre_eV": -4.37, "lower_mark_eV": -8.6, "upper_mark_eV": -1.3}}, "states_at_the_fermi_level_per_eV_per_atom": 0.65, "mean_states_per_eV_per_atom_in_ranges_from_the_fermi_level": {"−1.5 to 0 eV": 0.67, "−0.3 to 0 eV": 0.6, "0 to 0.3 eV": 0.74, "0 to 1.5 eV": 0.79}, "shares_at_the_fermi_level_percent": {"Ru 4d": 90, "Ga 4p": 5, "Ga 4s": 1, "the rest": 4}, "states_at_the_fermi_level_per_eV_per_atom_of_its_element": {"Ru 4d": 0.87, "Ga 4s": 0.017, "Ga 4p": 0.092}}, "structure": {"cell": {"a": 2.755, "c": 10.896}, "sites": [["Ru", "4e", 0, 0, 0.3274], ["Ga", "2a", 0, 0, 0]], "relaxed_in": "r²SCAN", "starting_structure": "a calculated one from the Alexandria database"}, "ground_state": {"method": "r²SCAN", "program": "our DFT code", "energy_above_hull_meV_per_atom": 65, "magnetic_order": "none"}, "notes_on_the_results": {"notes": ["Within 1.5 eV of the Fermi level the density of states, per eV and atom and averaged over about 0.1 eV, is highest (1.01) at +1.00 eV. Within 1.5 eV of the Fermi level it is lowest (0.53) at +1.40 eV."]}, "run_times": {"this_property": ["Our DFT code, r²SCAN single point with density of states (3 atoms, 13×13×13 k-mesh, 24×24×24 k-mesh for the density of states): 38 s on 4 vCPUs (Intel Xeon)."]}}